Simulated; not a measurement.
{"material": "ZrO2 with La on 12.5% of the cation sites and F on 6.25% of the anion sites, stress-free", "wanted": "its permittivity, stiffness and piezoelectric constants", "series": ["Fluorite oxides with 4 La on cation sites and 4 F on anion sites, in a cell of 32 formula units, stress-free: the host changes", "ZrO2 with 4 X on cation sites and 4 F on anion sites, in a cell of 32 formula units, stress-free: the element X changes", "ZrO2 with n La on cation sites and n F on anion sites, in a cell of 32 formula units, stress-free: the number n changes"], "method": "Plane-wave PAW DFT in our DFT code, at 0 K, in a neutral periodic cell of 32 formula units, Zr28La4O60F4, with a smooth cutoff centred at 570 eV (510 in HSE06). Structures were searched with the learned potential PET-MAD, and relaxed on the forces of r²SCAN+rVV10. The cations are in one fixed quasi-random arrangement. Vacancies and guest anions are on the lowest sites that a search of each stress-free phase found. The search for the tetragonal phase leans against forms in which Hf and Zr lose their eighth bond, so such a form can lie lower. The cell's edges are relaxed and its angles held, but for the monoclinic one. Values in r²SCAN, PBEsol, LDA and HSE06 are each relaxed again in that functional, on its own lattice. Gaps are between the last filled and the first empty level on four k-points that include Γ, after a search for lower electronic states. Optical permittivities and Born charges are by perturbation theory, on k-points that our DFT code refines. The ions' harmonic response, the stiffness and the Berry phases are by finite differences on the k-point (¼, ¼, ¼), and in HSE06 on those four points.", "definitions": "Permittivities are relative and at fixed strain, stiffnesses are at fixed field, and piezoelectric constants are the proper ones. All are those of one domain, with no part from moving walls, hopping defects or a change of phase. Axes 1, 2 and 3 are x, y and z, which lie along or near each cell's a, b and c. In the polar phase a is the long axis, and c points along the polarisation as counted from the fluorite structure. The tetragonal phase has a cell like the fluorite's, and its fourfold axis is that of its largest shift, which is usually a. d33f is along c, with the plane across it clamped. A mean is a third of the trace. The effective polar frequency is that at which one vibration with all the Born charges' strength would give the ions' part of the permittivity. The shifts are means along axis 3, for a field or a strain along it, and linearity is tested only there. Coordinations are Hoppe's effective ones.", "known_errors": ["Mean errors of r²SCAN+rVV10 against measurements at room temperature, with marks that were set beforehand: monoclinic and polar fluorites' static permittivity, 17% on 4 values (mark 25%); bulk yttria-stabilised zirconia's static permittivity, 21% on 4 values (mark 20%) and 44% on 1 change with doping, which misses; doped tetragonal and cubic films' static permittivity, 41% on 6 values (mark 25%), which misses; yttria-stabilised zirconia's optical permittivity, 9% on 1 value (mark 10%).", "For HfO2 and its alloys alone, the sizes were off by these amounts: static permittivity −31 to +145% (8 values).", "For ZrO2 and its alloys alone, the sizes were off by these amounts: static permittivity −11 to +27% (6 values); optical permittivity +9% (1 value).", "Laboratories differ by up to about half on these permittivities. Stiffnesses, piezoelectric constants, strained films and uncompensated vacancies weren't checked against measurements.", "Against denser k-meshes, in one or two doped cells, the semilocal permittivities, stiffnesses and e33 moved by 0.2% at most, and the shears' e by under 2%, but the one k-point splits tetragonal HfO2's two equal principal values by up to 6%.", "In 16 polar cells VASP, along our DFT code's patterns of shifts, differed on average by 2.9% in the ions' part of ε33, 3.7% in e33 and 0.6% in C33.", "In 3 doped hafnias, the standard deviation between two or three quasi-random arrangements was 0 to 2% in the monoclinic phase's mean static permittivity, 1 to 5% in the polar one's, 18 to 39% in the tetragonal one's and 7 to 43% in e33.", "In 5 doped zirconias, the standard deviation between two or three quasi-random arrangements was 0 to 1% in the monoclinic phase's mean static permittivity, 1 to 10% in the polar one's, 2 to 7% in the tetragonal one's and 3 to 32% in e33."], "doubts": ["Some of these results are doubtful; see the notes after them."], "phases": {"polar orthorhombic (Pca2₁)": {"mean_static_permittivity": {"r²SCAN+rVV10": 25.4, "r²SCAN": 26.4, "PBEsol": 27.0, "LDA": 25.1, "HSE06": 25.7}, "static_permittivity_11_22_33": {"r²SCAN+rVV10": [21.9, 26.3, 28.0], "r²SCAN": [22.6, 27.5, 29.0], "PBEsol": [23.2, 28.3, 29.4], "LDA": [21.7, 26.1, 27.6], "HSE06": [21.9, 26.7, 28.5]}, "mean_optical_permittivity": {"r²SCAN+rVV10": 4.83, "r²SCAN": 4.8, "PBEsol": 5.26, "LDA": 5.25, "HSE06": 4.47}, "e33_C_per_m2": {"r²SCAN+rVV10": -1.38, "r²SCAN": -1.28, "PBEsol": -1.29, "LDA": -1.43, "HSE06": -1.31}, "e31_C_per_m2": {"r²SCAN+rVV10": -1.55, "r²SCAN": -1.93, "PBEsol": -1.49, "LDA": -1.01, "HSE06": -2.23}, "e32_C_per_m2": {"r²SCAN+rVV10": -1.39, "r²SCAN": -1.43, "PBEsol": -1.32, "LDA": -1.23, "HSE06": -1.48}, "e15_C_per_m2": {"r²SCAN+rVV10": -0.21, "r²SCAN": -0.3, "PBEsol": -0.21, "LDA": -0.08, "HSE06": -0.38}, "e24_C_per_m2": {"r²SCAN+rVV10": 0.61, "r²SCAN": 0.6, "PBEsol": 0.64, "LDA": 0.66, "HSE06": 0.5}, "d33_pm_per_V": {"r²SCAN+rVV10": -2.1, "r²SCAN": -1.4, "PBEsol": -1.9, "LDA": -2.9, "HSE06": -1.3}, "d31_pm_per_V": {"r²SCAN+rVV10": -3.4, "r²SCAN": -5.6, "PBEsol": -3.4, "LDA": -1.0, "HSE06": -7.4}, "d32_pm_per_V": {"r²SCAN+rVV10": -2.0, "r²SCAN": -1.8, "PBEsol": -2.0, "LDA": -2.0, "HSE06": -1.6}, "d15_pm_per_V": {"r²SCAN+rVV10": -2.9, "r²SCAN": -4.5, "PBEsol": -3.1, "LDA": -1.1, "HSE06": -6.1}, "d24_pm_per_V": {"r²SCAN+rVV10": 8.1, "r²SCAN": 8.2, "PBEsol": 9.1, "LDA": 8.7, "HSE06": 6.7}, "d33f_pm_per_V": {"r²SCAN+rVV10": -3.96, "r²SCAN": -3.68, "PBEsol": -3.79, "LDA": -3.99, "HSE06": -3.69}, "C11_C22_C33_GPa": {"r²SCAN+rVV10": [308, 337, 348], "r²SCAN": [282, 333, 346], "PBEsol": [298, 328, 340], "LDA": [336, 347, 358], "HSE06": [264, 343, 354]}, "C23_C13_C12_GPa": {"r²SCAN+rVV10": [131, 109, 126], "r²SCAN": [128, 97, 113], "PBEsol": [129, 108, 123], "LDA": [140, 128, 143], "HSE06": [127, 86, 105]}, "C44_C55_C66_GPa": {"r²SCAN+rVV10": [78, 73, 96], "r²SCAN": [76, 67, 91], "PBEsol": [73, 68, 90], "LDA": [78, 76, 98], "HSE06": [78, 63, 90]}, "Hill_bulk_and_shear_moduli_GPa": {"r²SCAN+rVV10": [191, 90], "r²SCAN": [180, 87], "PBEsol": [187, 85], "LDA": [207, 91], "HSE06": [175, 87]}, "gap_eV": {"r²SCAN+rVV10": 4.33, "r²SCAN": 4.34, "PBEsol": 3.81, "LDA": 3.81, "HSE06": 5.5}, "lattice_constants_A": {"r²SCAN+rVV10": [5.343, 5.138, 5.191], "r²SCAN": [5.363, 5.151, 5.205], "PBEsol": [5.327, 5.127, 5.178], "LDA": [5.277, 5.091, 5.139], "HSE06": [5.352, 5.137, 5.189]}, "what_explains_them_in_r²SCAN+rVV10": {"volume_per_cation_site_A3": 35.63, "density_g_per_cm3": 6.038, "by_element": {"La": {"coordination": 7.1, "bond_A": 2.41, "bader_charge_e": 2.16, "mean_born_charge_e": 4.3, "shift_against_O_pm_per_MV_per_cm": 1.19, "shift_against_O_pm_per_percent_of_strain": -1.68}, "Zr": {"coordination": 6.6, "bond_A": 2.146, "bader_charge_e": 2.69, "mean_born_charge_e": 5.31, "shift_against_O_pm_per_MV_per_cm": 0.97, "shift_against_O_pm_per_percent_of_strain": -0.96}, "O": {"coordination": 3.2, "bond_A": 2.155, "bader_charge_e": -1.34, "mean_born_charge_e": -2.66}, "F": {"coordination": 2.7, "bond_A": 2.245, "bader_charge_e": -0.81, "mean_born_charge_e": -1.56, "shift_against_O_pm_per_MV_per_cm": -1.01, "shift_against_O_pm_per_percent_of_strain": 0.95}}, "largest_shear_stress_that_the_held_shape_leaves_GPa": 1.1, "anions'_mean_polar_shift_A": 0.26, "vacancies'_and_guest_anions'_sites": [{"what": "F", "bonded_sites": ["Zr", "Zr", "Zr"], "nearest_dopant_A": 3.5}, {"what": "F", "bonded_sites": ["La", "Zr", "Zr"], "nearest_dopant_A": 2.1}, {"what": "F", "bonded_sites": ["Zr", "Zr", "Zr"], "nearest_dopant_A": 3.5}, {"what": "F", "bonded_sites": ["Zr", "Zr", "Zr"], "nearest_dopant_A": 4.4}], "effective_polar_frequency_per_cm": 285, "ions'_part_of_the_permittivity_33": {"linear": 23.2, "between fields of ±1 MV/cm": 23.2}, "with_the_ions_clamped": {"e33_C_per_m2": 0.54, "C33_GPa": 394}, "ions'_part_of_e33_C_per_m2": {"linear": -1.92, "between strains of ±0.5%": -1.92}}}, "tetragonal (P4₂/nmc)": {"mean_static_permittivity": {"r²SCAN+rVV10": 35.7, "r²SCAN": 38.9, "PBEsol": 37.9, "LDA": 32.8, "HSE06": 38.2}, "static_permittivity's_principal_values": {"r²SCAN+rVV10": [22.5, 40.2, 44.3], "r²SCAN": [22.4, 44.7, 49.5], "PBEsol": [24.3, 42.2, 47.2], "LDA": [24.1, 35.0, 39.3], "HSE06": [22.4, 45.3, 47.0]}, "mean_optical_permittivity": {"r²SCAN+rVV10": 4.88, "r²SCAN": 4.85, "PBEsol": 5.32, "LDA": 5.33, "HSE06": 4.52}, "Hill_bulk_and_shear_moduli_GPa": {"r²SCAN+rVV10": [187, 65]}, "gap_eV": {"r²SCAN+rVV10": 4.44, "r²SCAN": 4.46, "PBEsol": 3.93, "LDA": 3.92, "HSE06": 5.62}, "lattice_constants_A": {"r²SCAN+rVV10": [5.181, 5.183, 5.253], "r²SCAN": [5.191, 5.192, 5.281], "PBEsol": [5.166, 5.168, 5.231], "LDA": [5.129, 5.13, 5.17], "HSE06": [5.176, 5.176, 5.261]}, "share_of_Hf_and_Zr_with_eight_bonds_of_those_that_vacancies_allow": {"r²SCAN+rVV10": 0.61, "r²SCAN": 0.61, "PBEsol": 0.61, "LDA": 0.61, "HSE06": 0.61}, "what_explains_them_in_r²SCAN+rVV10": {"volume_per_cation_site_A3": 35.26, "density_g_per_cm3": 6.101, "by_element": {"La": {"coordination": 7.9, "bond_A": 2.431, "bader_charge_e": 2.16, "mean_born_charge_e": 4.24, "shift_against_O_pm_per_MV_per_cm": 0.65}, "Zr": {"coordination": 6.6, "bond_A": 2.152, "bader_charge_e": 2.69, "mean_born_charge_e": 5.37, "shift_against_O_pm_per_MV_per_cm": 0.72}, "F": {"coordination": 2.7, "bond_A": 2.229, "bader_charge_e": -0.81, "mean_born_charge_e": -1.58, "shift_against_O_pm_per_MV_per_cm": -0.24}, "O": {"coordination": 3.3, "bond_A": 2.17, "bader_charge_e": -1.35, "mean_born_charge_e": -2.68}}, "largest_shear_stress_that_the_held_shape_leaves_GPa": 0.2, "anions'_mean_tetragonal_shift_along_a_b_c_A": [0.07, 0.07, 0.25], "vacancies'_and_guest_anions'_sites": [{"what": "F", "bonded_sites": ["La", "Zr", "Zr", "Zr"], "nearest_dopant_A": 2.1}, {"what": "F", "bonded_sites": ["Zr", "Zr", "Zr", "Zr"], "nearest_dopant_A": 4.2}, {"what": "F", "bonded_sites": ["Zr", "Zr", "Zr", "Zr"], "nearest_dopant_A": 4.2}, {"what": "F", "bonded_sites": ["La", "Zr", "Zr", "Zr"], "nearest_dopant_A": 2.1}], "effective_polar_frequency_per_cm": 234, "ions'_part_of_the_permittivity_33": {"linear": 17.8, "between fields of ±1 MV/cm": 17.8}}}, "monoclinic (P2₁/c)": {"mean_static_permittivity": {"r²SCAN+rVV10": 20.8, "r²SCAN": 21.2, "PBEsol": 21.5, "LDA": 20.2, "HSE06": 20.5}, "static_permittivity's_principal_values": {"r²SCAN+rVV10": [18.6, 20.5, 23.2], "r²SCAN": [19.0, 21.0, 23.6], "PBEsol": [19.4, 21.2, 23.8], "LDA": [18.2, 19.9, 22.4], "HSE06": [18.5, 20.2, 22.7]}, "mean_optical_permittivity": {"r²SCAN+rVV10": 4.66, "r²SCAN": 4.64, "PBEsol": 5.06, "LDA": 5.06, "HSE06": 4.32}, "Hill_bulk_and_shear_moduli_GPa": {"r²SCAN+rVV10": [185, 78]}, "gap_eV": {"r²SCAN+rVV10": 4.36, "r²SCAN": 4.38, "PBEsol": 3.85, "LDA": 3.85, "HSE06": 5.54}, "lattice_constants_A": {"r²SCAN+rVV10": [5.405, 5.246, 5.247], "r²SCAN": [5.423, 5.263, 5.258], "PBEsol": [5.39, 5.239, 5.238], "LDA": [5.341, 5.196, 5.2], "HSE06": [5.408, 5.258, 5.24]}, "what_explains_them_in_r²SCAN+rVV10": {"angles_deg": [90.0, 90.0, 98.6], "volume_per_cation_site_A3": 36.77, "density_g_per_cm3": 5.851, "by_element": {"La": {"coordination": 6.8, "bond_A": 2.386, "bader_charge_e": 2.17, "mean_born_charge_e": 4.35, "shift_against_O_pm_per_MV_per_cm": 0.66}, "Zr": {"coordination": 6.6, "bond_A": 2.145, "bader_charge_e": 2.68, "mean_born_charge_e": 5.23, "shift_against_O_pm_per_MV_per_cm": 0.63}, "O": {"coordination": 3.3, "bond_A": 2.157, "bader_charge_e": -1.34, "mean_born_charge_e": -2.63}, "F": {"coordination": 2.7, "bond_A": 2.27, "bader_charge_e": -0.81, "mean_born_charge_e": -1.56, "shift_against_O_pm_per_MV_per_cm": -0.1}}, "largest_shear_stress_that_the_held_shape_leaves_GPa": 0.5, "vacancies'_and_guest_anions'_sites": [{"what": "F", "bonded_sites": ["La", "Zr", "Zr"], "nearest_dopant_A": 2.2}, {"what": "F", "bonded_sites": ["La", "Zr", "Zr"], "nearest_dopant_A": 2.1}, {"what": "F", "bonded_sites": ["La", "Zr", "Zr"], "nearest_dopant_A": 2.2}, {"what": "F", "bonded_sites": ["La", "Zr", "Zr"], "nearest_dopant_A": 2.2}], "effective_polar_frequency_per_cm": 316, "ions'_part_of_the_permittivity_33": {"linear": 15.9, "between fields of ±1 MV/cm": 15.9}}}}, "changes": {"from": "ZrO2, stress-free", "the polar phase's mean static permittivity": {"r²SCAN+rVV10": 0.4, "r²SCAN": 0.6, "PBEsol": 0.6, "LDA": 0.6, "HSE06": 0.9, "methods_agree_on_the_sign": "yes"}, "the polar phase's e33, in C/m²": {"r²SCAN+rVV10": 0.28, "r²SCAN": 0.2, "PBEsol": 0.27, "LDA": 0.35, "HSE06": 0.1, "methods_agree_on_the_sign": "yes"}, "the polar phase's d33 with its plane clamped, in pm/V": {"r²SCAN+rVV10": 0.47, "r²SCAN": 0.22, "PBEsol": 0.5, "LDA": 0.77, "HSE06": -0.13, "methods_agree_on_the_sign": "no"}, "the tetragonal phase's mean static permittivity": {"r²SCAN+rVV10": -13.0, "r²SCAN": -17.9, "PBEsol": -13.6, "LDA": -7.4, "HSE06": -14.1, "methods_agree_on_the_sign": "yes"}, "the monoclinic phase's mean static permittivity": {"r²SCAN+rVV10": 1.0, "r²SCAN": 1.1, "PBEsol": 0.9, "LDA": 0.7, "HSE06": 1.3, "methods_agree_on_the_sign": "yes"}}, "r²SCAN+rVV10_structure_of_the_polar_phase": {"cell_A": [[10.687, 0.0, 0.0], [0.0, 10.277, 0.0], [0.0, 0.0, 10.383]], "fractional_positions": {"La": "0.9913 0.0032 0.9945; 0.7633 0.4944 0.7378; 0.4979 0.4977 0.4948; 0.5069 0.2447 0.2421", "Zr": "0.9846 0.9906 0.5022; 0.0064 0.7609 0.7477; 0.0139 0.7560 0.2496; 0.9964 0.4875 0.9973; 0.9911 0.4923 0.4908; 0.0185 0.2578 0.7452; 0.0170 0.2594 0.2509; 0.7624 0.9948 0.7432; 0.7698 0.9934 0.2576; 0.7281 0.7845 0.0118; 0.7338 0.7594 0.4984; 0.7649 0.4855 0.2558; 0.7362 0.2646 0.9963; 0.7495 0.2541 0.4911; 0.4773 0.9967 0.9991; 0.4740 0.9706 0.5020; 0.5094 0.7652 0.7566; 0.5125 0.7580 0.2473; 0.4846 0.4986 0.0017; 0.5151 0.2556 0.7611; 0.2603 0.9903 0.7510; 0.2625 0.9857 0.2610; 0.2367 0.7626 0.0087; 0.2252 0.7513 0.5063; 0.2746 0.4750 0.7436; 0.2621 0.4937 0.2500; 0.2376 0.2649 0.0057; 0.2364 0.2512 0.4989", "O": "0.8506 0.8555 0.8687; 0.8803 0.8504 0.6234; 0.8658 0.8565 0.3770; 0.8720 0.8475 0.1320; 0.9450 0.5996 0.8338; 0.8259 0.5898 0.5377; 0.9318 0.5891 0.3074; 0.8813 0.3437 0.8785; 0.8997 0.3530 0.6128; 0.8729 0.3532 0.3704; 0.8882 0.3731 0.1250; 0.9305 0.0890 0.7898; 0.8137 0.0821 0.5642; 0.9355 0.0920 0.3258; 0.8098 0.1107 0.0931; 0.6096 0.8941 0.8810; 0.6267 0.8972 0.6283; 0.6092 0.8785 0.3811; 0.6284 0.9093 0.1315; 0.6006 0.6570 0.6158; 0.6725 0.6498 0.3295; 0.5725 0.6675 0.0742; 0.6076 0.3904 0.8771; 0.6377 0.3515 0.6209; 0.6414 0.3838 0.3688; 0.6426 0.4051 0.1150; 0.6860 0.1587 0.8146; 0.6807 0.1357 0.3451; 0.5680 0.1623 0.0364; 0.3608 0.8594 0.8803; 0.3796 0.8474 0.6321; 0.3598 0.8398 0.3829; 0.3828 0.8606 0.1289; 0.4355 0.5934 0.8243; 0.3126 0.5967 0.5866; 0.4250 0.5939 0.2973; 0.3169 0.5996 0.0652; 0.3695 0.3543 0.8745; 0.3813 0.3407 0.6324; 0.3494 0.3605 0.3744; 0.3758 0.3725 0.1145; 0.4269 0.0870 0.8194; 0.3145 0.0820 0.5766; 0.4213 0.0681 0.3411; 0.3238 0.1015 0.0882; 0.1217 0.8700 0.8670; 0.1301 0.8902 0.6246; 0.1118 0.8889 0.3781; 0.1412 0.8843 0.1345; 0.0652 0.6522 0.5839; 0.1721 0.6500 0.3357; 0.0665 0.6591 0.0727; 0.1246 0.3937 0.8726; 0.1415 0.3871 0.6223; 0.1132 0.3882 0.3718; 0.1368 0.4049 0.1229; 0.1750 0.1465 0.8367; 0.0708 0.1537 0.5711; 0.1810 0.1529 0.3260; 0.0783 0.1804 0.0830", "F": "0.8145 0.6001 0.0629; 0.6736 0.6663 0.8539; 0.5571 0.1392 0.5773; 0.1892 0.6461 0.8251"}}, "notes_on_the_results": {"doubts": ["In every method the tetragonal cell has distorted with the cell's own period, and only 61% of the Hf and Zr that could have eight bonds keep them. That can halve its permittivity."]}, "run_times": ["one phase's search with PET-MAD, and its r²SCAN+rVV10 relaxations in our DFT code, 6 runs (96 atoms): 920 to 7,277 s each on 8 vCPUs (AMD EPYC, Intel Xeon).", "r²SCAN+rVV10 relaxations and responses to fields and strains, for 3 phases, in our DFT code (96 atoms): 3,736 s on 16 vCPUs (AMD EPYC).", "the phases relaxed again in r²SCAN, in our DFT code, with steps from PET-MAD (96 atoms): 181 s on 8 vCPUs (Intel Xeon).", "r²SCAN relaxations and responses to fields and strains, for 3 phases, in our DFT code (96 atoms): 1,374 s on 16 vCPUs (AMD EPYC).", "the phases relaxed again in PBEsol, in our DFT code, with steps from PET-MAD (96 atoms): 138 s on 8 vCPUs (Intel Xeon).", "PBEsol relaxations and responses to fields and strains, for 3 phases, in our DFT code (96 atoms): 1,522 s on 16 vCPUs (Intel Xeon).", "the phases relaxed again in LDA, in our DFT code, with steps from PET-MAD (96 atoms): 163 s on 8 vCPUs (Intel Xeon).", "LDA relaxations and responses to fields and strains, for 3 phases, in our DFT code (96 atoms): 1,195 s on 16 vCPUs (AMD EPYC).", "HSE06 relaxations and responses to fields and strains, for 3 phases, in our DFT code (96 atoms): 20,214 s on 16 vCPUs (Intel Xeon)."]}